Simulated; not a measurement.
{"formula": "Nb4W2Ga3C3", "space_group": "C2/c", "property": "orbital make-up of the electronic states", "method": {"name": "r²SCAN, with Löwdin's projections of the states", "program": "our DFT code", "known_error": "In our tests on 61 crystals, our DFT code and VASP agreed within 0.05 eV on a centre and 1 point on a share nine times in ten, but another choice of orbitals often changes a share by 10 to 60% of itself, and typically moves a centre by 0.1 eV, or by 0.3 for an early metal's d and 0.7 for a metal's p."}, "notes": ["Our DFT code projects the states on free atoms' orbitals, made orthogonal by Löwdin's method, and our own script averages over energy, so counts and shares are approximate.", "A shell's centre is the mean energy of the middle 80% of its filled states, over all its element's atoms, and its marks are the means around their 10% and 90% points. Its count includes its share of the bonds, so a formally empty shell has one too.", "Energies are from the Fermi level, and states are counted down to −17 eV. A shell may have gaps between its marks, so its centre is a mean and needn't be a level. Weight in a distant band can pull a mark far out, and the centre too.", "Densities of states are of both spins, and are converged to about 5%, except beside narrow peaks and in dips. Those at the Fermi level are averaged over about 0.1 eV, so beside a steep edge they take in its tail.", "The rest of the states lies in shells that aren't named, such as most elements' outer s, or in no orbital, as between the atoms. Most metals' empty p shells aren't projected on, so their neighbours' counts and shares take in part of that weight.", "These states are calculated without spin–orbit coupling, which would split W 5d."], "values": {"filled_shells": {"Nb 4d": {"electrons_per_atom": 4.1, "centre_eV": -3.49, "lower_mark_eV": -8.3, "upper_mark_eV": -0.7}, "W 5d": {"electrons_per_atom": 4.9, "centre_eV": -3.77, "lower_mark_eV": -8.3, "upper_mark_eV": -0.8}, "Ga 4s": {"electrons_per_atom": 1.1, "centre_eV": -6.89, "lower_mark_eV": -9.4, "upper_mark_eV": -3.8}, "Ga 4p": {"electrons_per_atom": 2.2, "centre_eV": -3.46, "lower_mark_eV": -7.9, "upper_mark_eV": -1.4}, "C 2p": {"electrons_per_atom": 3.2, "centre_eV": -5.41, "lower_mark_eV": -6.9, "upper_mark_eV": -3.6}}, "states_at_the_fermi_level_per_eV_per_atom": 0.39, "mean_states_per_eV_per_atom_in_ranges_from_the_fermi_level": {"−1.5 to 0 eV": 0.35, "−0.3 to 0 eV": 0.36, "0 to 0.3 eV": 0.5, "0 to 1.5 eV": 0.5}, "shares_at_the_fermi_level_percent": {"Nb 4d": 51, "W 5d": 30, "Ga 4p": 9, "C 2p": 5, "Ga 4s": 3, "the rest": 3}, "states_at_the_fermi_level_per_eV_per_atom_of_its_element": {"Nb 4d": 0.6, "W 5d": 0.71, "Ga 4s": 0.044, "Ga 4p": 0.14, "C 2p": 0.083}}, "structure": {"cell": {"a": 9.378, "b": 5.416, "c": 13.589, "beta": 103.37}, "sites": [["Nb", "8f", 0.1143, 0.0821, 0.0934], ["Nb", "8f", 0.2183, 0.0841, 0.4066], ["W", "8f", 0.0566, 0.4157, 0.9169], ["Ga", "4e", 0, 0.8881, 0.25], ["Ga", "8f", 0.152, 0.4323, 0.2502], ["C", "4c", 0.25, 0.25, 0], ["C", "8f", 0.0835, 0.2493, 0.5]], "relaxed_in": "r²SCAN", "starting_structure": "a calculated one from the Open Quantum Materials Database"}, "ground_state": {"method": "r²SCAN", "program": "our DFT code", "energy_above_hull_meV_per_atom": 49, "magnetic_order": "none"}, "notes_on_the_results": {"notes": ["Within 1.5 eV of the Fermi level the density of states, per eV and atom and averaged over about 0.1 eV, is highest (0.59) at the upper end of that range. Within 1.5 eV of the Fermi level it is lowest (0.26) at −1.25 eV."]}, "run_times": {"this_property": ["Our DFT code, r²SCAN single point with density of states (24 atoms, 8×8×8 k-mesh, 15×15×15 k-mesh for the density of states): 3.6 min on 16 vCPUs (AMD EPYC)."]}}